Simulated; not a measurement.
{"formula": "TiMn2", "space_group": "P6_3/mmc", "property": "Bader charges", "method": {"name": "r²SCAN, with Bader's analysis of the density", "program": "our DFT code", "known_error": "In our tests on over 100 crystals, our DFT code's and VASP's mean charges of an element differed by 0.01 e in the median, and by about 0.3 e at most, in perchlorates, where our DFT code's match a calculation with all the electrons."}, "notes": ["Sites are numbered by element in the order of the structure's list, and are given only where an element's atoms differ by 0.05 e or more.", "A range is over the atoms of one site, which the magnetic order or its distortion makes unlike.", "A Bader charge is not an oxidation state: in a salt it's usually smaller, and in an alloy it also counts how the atoms share the space.", "Our own script averages the atoms' charges, and gives any maximum of the density on a bond between two like atoms of a non-metal or metalloid to those atoms.", "Electrons between the atoms, as in an electride, count as an atom's unless the density has a maximum there.", "The remaining notes are on the crystal's structure and ground state.", "r²SCAN can give a metal moments that are too large, or that the real one lacks, and can choose the wrong order."], "caution": "The crystal's structure or ground state is in some doubt; see the notes after the results.", "structure": {"cell": {"a": 4.985, "c": 7.91}, "sites": [["Ti", "4f", "1/3", "2/3", 0.0695], ["Mn", "2a", 0, 0, 0], ["Mn", "6h", 0.8277, 0.6554, 0.25]], "relaxed_in": "r²SCAN", "starting_structure": "a calculated one from the Materials Project"}, "values": {"mean_charges_e": {"Ti": 1.19, "Mn": -0.59}, "charges_of_unlike_sites_e": {"Mn1": -0.59, "Mn2": {"from": -0.61, "to": -0.55}}, "mean_basin_volumes_Å3": {"Ti": 11.5, "Mn": 15.5}}, "ground_state": {"method": "r²SCAN", "program": "our DFT code", "energy_above_hull_meV_per_atom": 0, "magnetic_order": "antiferromagnetic"}, "notes_on_the_results": {"notes": ["The remaining notes are on the crystal's structure and ground state.", "In its magnetic order, a distortion strains the crystal by up to 1.7% and shifts atoms by up to 0.09 Å, which is averaged out in the structure that is given."]}, "run_times": {"this_property": ["Our DFT code, r²SCAN single point with Bader charges (24 atoms, 280 k-points, spin-polarised): 70 s on 16 vCPUs (AMD EPYC)."]}}